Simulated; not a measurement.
{"formula": "CaScAu2", "space_group": "P4/mmm", "property": "Bader charges", "method": {"name": "r²SCAN, with Bader's analysis of the density", "program": "our DFT code", "known_error": "In our tests on over 100 crystals, our DFT code's and VASP's mean charges of an element differed by 0.01 e in the median, and by about 0.3 e at most, in perchlorates, where our DFT code's match a calculation with all the electrons."}, "notes": ["A Bader charge is not an oxidation state: in a salt it's usually smaller, and in an alloy it also counts how the atoms share the space.", "Our own script averages the atoms' charges, and gives any maximum of the density on a bond between two like atoms of a non-metal or metalloid to those atoms.", "Electrons between the atoms, as in an electride, count as an atom's unless the density has a maximum there.", "The values leave out spin–orbit coupling."], "values": {"mean_charges_e": {"Ca": 1.37, "Sc": 1.64, "Au": -1.51}, "mean_basin_volumes_Å3": {"Ca": 12.5, "Sc": 11.9, "Au": 29.8}}, "structure": {"cell": {"a": 4.97, "c": 3.4}, "sites": [["Ca", "1a", 0, 0, 0], ["Sc", "1c", 0.5, 0.5, 0], ["Au", "2e", 0, 0.5, 0.5]], "relaxed_in": "r²SCAN", "starting_structure": "a calculated one from the Alexandria database"}, "ground_state": {"method": "r²SCAN", "program": "our DFT code", "energy_above_hull_meV_per_atom": 62, "magnetic_order": "none"}, "run_times": {"this_property": ["Our DFT code, r²SCAN single point with Bader charges (4 atoms, 2,560 k-points): 32 s on 4 vCPUs (Intel Xeon)."]}}